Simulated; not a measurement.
{"material": "Ir(111) on GeO₂(100) (rutile structure)", "family": "metal films on oxides and halides", "design": {"metal": "Ir(111)", "substrate": "r-GeO2(100)"}, "interface": "Ir(111) on GeO₂(100) (rutile structure)", "metal_structure": "fcc", "model": "A clean film on a clean face, at 0 K. It is strained to a common cell with at least six of its atoms to a layer, and never to a smaller one or a multiple of that, even where the two lattices match, so it usually meets the face at many different sites. The work of adhesion is the work to part them, or twice the metal's surface energy if that is less. The contact angle follows from it by the Young–Dupré equation.", "method": "r²SCAN+rVV10 with PAW at 450 eV, in the DFT code. The learned potential PET-MAD searched for the face's reconstruction and the film's placing, and DFT relaxed the lowest that it found, with the ceramic's lower half held and the film's outer layers rigid. There is no dipole correction. Each material's crystal and surface energy, and an insulator's band edges, were calculated once beforehand, and aren't among this design's timed runs.", "check_against_measurements": {"summary": "The work of adhesion was compared with published wetting, mostly read at second hand (Harding 1970, Ogino 1973, Li 1992, Gladkikh 2015, and others). Nearly all is of liquid drops, whose works were divided by 0.78, the median ratio of the liquids' measured tensions to the calculated surface energies. On 46 pairs, changes were 0.73 J/m² off, against 0.84 for predicting none, but changes of substrate alone were no better than predicting none, and Fe, Co and Ni on silica came out about 1 J/m² too low. So the least change is supported only for a change of metal. A single contact angle, fitted to all pairs, does better, at 0.60. Pairs that reacted in the laboratory were left out, though some are allowed here, such as Ti on MgO. The angle was not scored, and the height and the barrier are unchecked. Three pairs that were found later, on Y₂O₃ and BaTiO₃, were missed by 0.4 to 0.6 J/m², and leave those figures nearly as they are. Only 16 of the listed crystals were compared, so the rest are unchecked, as are films of Sb, Bi and compounds.", "properties": {"work of adhesion": {"bar": "missed, with an error in a change of 0.73 J/m² where at most 0.45 was allowed, and 73% of signs right where 80% were needed", "least_change_taken_as_resolved": "0.8 J/m²"}}, "failed": {"a work of adhesion's change between two substrates": "an error in a change of 0.68 J/m², against a bar of 0.45 and 0.60 for predicting no change"}}, "warnings": ["A barrier below about 1 eV may be no barrier at all, since r²SCAN's Fermi level stops near its own conduction edge, which lies up to 0.8 eV below HSE06's."], "work_of_adhesion_J_per_m2": 0.95, "work_to_part_J_per_m2": 0.95, "work_to_part_before_sides_relax_J_per_m2": 2.8, "work_to_part_by_PET_MAD_J_per_m2": 0.4, "given_back_as_sides_relax_J_per_m2": {"film": 0.07, "ceramic": 1.77}, "contact_angle_degrees": 132, "metal_surface_energy_J_per_m2": 2.91, "ceramic_surface_energy_mean_of_both_faces_J_per_m2": 1.46, "first_layer_above_highest_ceramic_atom_angstrom": 2.01, "first_layer_to_nearest_ceramic_atom": {"Ir–O": {"least_angstrom": 2.01, "mean_angstrom": 2.54, "film_atoms": 10, "film_atoms_near_the_least": 5, "near_means_within_angstrom": 0.35}, "Ir–Ge": {"least_angstrom": 2.51, "mean_angstrom": 3.24, "film_atoms": 10, "film_atoms_near_the_least": 2, "near_means_within_angstrom": 0.35}}, "in_the_top_angstrom_of_a_cell_of_the_bare_face": "1 O and 1 Ge", "area_angstrom2": 63.1, "film_principal_strains": [0.0078, -0.0169], "angle_as_laid_between_film_shortest_in_plane_bond_and_face_shortest_repeat_degrees": 18.8, "k_mesh": [4, 3, 1], "electron_barrier_with_HSE06_edges_eV": 0.55, "ceramic_HSE06_gap_on_its_mesh_eV": 3.82, "barrier_range_over_the_middle_atoms_eV": 0.79, "barrier_definition": "The bulk's HSE06 conduction edge, lined up on the electrostatic potential at the slab's middle atoms, less the slab's r²SCAN+rVV10 Fermi level. The range is the span of those atoms' line-ups. That span is between single sites of a thin, relaxed slab, and isn't the mean's error. In 173 test designs the innermost atoms alone moved the mean by at most about 0.25 eV.", "bulk_HSE06_and_r2SCAN_edges_seconds_on_16_CPUs": 10, "structure_relaxed_by_PET_MAD": {"cell_angstrom": [[-4.398, -5.737, 0.0], [8.795, -2.869, 0.0], [0.0, 0.0, 28.323]], "elements": ["O", "O", "O", "O", "O", "Ge", "Ge", "Ge", "Ge", "Ge", "O", "O", "O", "O", "O", "O", "O", "O", "O", "O", "Ge", "Ge", "Ge", "Ge", "Ge", "O", "O", "O", "O", "O", "O", "O", "O", "O", "O", "Ge", "Ge", "Ge", "Ge", "Ge", "O", "O", "O", "O", "O", "O", "O", "O", "O", "O", "Ge", "Ge", "Ge", "Ge", "Ge", "O", "O", "O", "O", "O", "Ir", "Ir", "Ir", "Ir", "Ir", "Ir", "Ir", "Ir", "Ir", "Ir", "Ir", "Ir", "Ir", "Ir", "Ir", "Ir", "Ir", "Ir", "Ir", "Ir", "Ir", "Ir", "Ir", "Ir", "Ir", "Ir", "Ir", "Ir", "Ir", "Ir", "Ir", "Ir", "Ir", "Ir", "Ir", "Ir", "Ir", "Ir", "Ir", "Ir"], "positions_angstrom": [[1.59, -5.747, 5.5], [-2.808, -5.747, 5.5], [1.59, -2.878, 5.5], [5.988, -5.747, 5.5], [5.988, -2.878, 5.5], [2.109, -4.312, 6.474], [-2.289, -4.312, 6.474], [2.109, -1.443, 6.474], [6.506, -4.312, 6.474], [2.109, -7.181, 6.474], [3.184, -5.738, 7.255], [-1.214, -5.738, 7.255], [3.184, -2.869, 7.255], [-1.214, -2.869, 7.255], [7.581, -2.869, 7.255], [0.908, -4.304, 7.864], [5.305, -7.173, 7.864], [0.908, -1.436, 7.864], [5.305, -4.304, 7.864], [0.908, -7.173, 7.864], [4.385, -5.738, 8.679], [-0.013, -5.738, 8.679], [4.385, -2.87, 8.679], [-0.013, -2.87, 8.679], [8.782, -2.87, 8.679], [3.543, -4.303, 9.542], [-0.854, -4.303, 9.542], [3.543, -1.434, 9.542], [-0.854, -1.434, 9.542], [3.543, -7.172, 9.542], [1.311, -5.738, 10.095], [-3.083, -5.718, 10.105], [1.29, -2.867, 10.118], [5.742, -5.744, 10.082], [5.738, -2.887, 10.072], [2.16, -4.307, 10.917], [-2.131, -4.264, 10.92], [2.14, -1.42, 10.912], [6.68, -4.341, 10.899], [2.208, -7.188, 10.833], [3.111, -5.733, 11.719], [-1.278, -5.772, 11.706], [3.063, -2.881, 11.741], [-1.256, -2.873, 11.822], [7.533, -2.825, 11.684], [0.988, -4.374, 12.452], [5.405, -7.154, 12.361], [0.957, -1.366, 12.479], [5.394, -4.288, 12.266], [1.011, -7.21, 12.343], [4.407, -5.707, 12.979], [-0.049, -5.822, 13.021], [4.374, -2.904, 12.988], [0.125, -2.873, 13.606], [8.712, -2.812, 13.064], [3.938, -4.303, 14.09], [-0.777, -4.716, 14.186], [3.73, -1.599, 14.027], [-1.049, -1.032, 14.089], [3.779, -7.002, 14.065], [-1.273, -7.775, 16.177], [-0.437, -5.199, 16.214], [-3.886, -8.411, 16.139], [1.342, -7.268, 16.282], [-2.193, -10.45, 16.276], [3.102, -9.309, 16.131], [3.979, -6.727, 16.193], [0.428, -9.858, 16.196], [5.733, -8.697, 16.292], [2.188, -11.85, 16.282], [-2.438, -8.831, 18.386], [-1.569, -6.269, 18.441], [-5.089, -9.419, 18.448], [0.166, -8.305, 18.433], [1.035, -5.694, 18.42], [1.913, -10.28, 18.376], [2.81, -7.746, 18.409], [-0.713, -10.91, 18.432], [4.565, -9.747, 18.422], [5.435, -7.15, 18.443], [-3.625, -9.92, 20.61], [-2.746, -7.339, 20.61], [-1.866, -4.757, 20.61], [-0.987, -9.347, 20.61], [-0.107, -6.765, 20.61], [0.772, -11.355, 20.61], [1.652, -8.773, 20.61], [2.531, -6.191, 20.61], [3.411, -10.781, 20.61], [4.29, -8.199, 20.61], [-1.28, -7.817, 22.823], [-0.4, -5.235, 22.823], [-3.919, -8.39, 22.823], [1.359, -7.243, 22.823], [-2.16, -10.399, 22.823], [3.118, -9.251, 22.823], [3.997, -6.669, 22.823], [0.479, -9.825, 22.823], [5.756, -8.677, 22.823], [2.238, -11.833, 22.823]]}, "structure_relaxed_by_DFT": {"cell_angstrom": [[-4.398, -5.737, 0.0], [8.795, -2.869, 0.0], [0.0, 0.0, 28.323]], "elements": ["O", "O", "O", "O", "O", "Ge", "Ge", "Ge", "Ge", "Ge", "O", "O", "O", "O", "O", "O", "O", "O", "O", "O", "Ge", "Ge", "Ge", "Ge", "Ge", "O", "O", "O", "O", "O", "O", "O", "O", "O", "O", "Ge", "Ge", "Ge", "Ge", "Ge", "O", "O", "O", "O", "O", "O", "O", "O", "O", "O", "Ge", "Ge", "Ge", "Ge", "Ge", "O", "O", "O", "O", "O", "Ir", "Ir", "Ir", "Ir", "Ir", "Ir", "Ir", "Ir", "Ir", "Ir", "Ir", "Ir", "Ir", "Ir", "Ir", "Ir", "Ir", "Ir", "Ir", "Ir", "Ir", "Ir", "Ir", "Ir", "Ir", "Ir", "Ir", "Ir", "Ir", "Ir", "Ir", "Ir", "Ir", "Ir", "Ir", "Ir", "Ir", "Ir", "Ir", "Ir"], "positions_angstrom": [[1.59, -5.747, 5.5], [-2.808, -5.747, 5.5], [1.59, -2.878, 5.5], [5.988, -5.747, 5.5], [5.988, -2.878, 5.5], [2.109, -4.312, 6.474], [-2.289, -4.312, 6.474], [2.109, -1.443, 6.474], [6.506, -4.312, 6.474], [2.109, -7.181, 6.474], [3.184, -5.738, 7.255], [-1.214, -5.738, 7.255], [3.184, -2.869, 7.255], [-1.214, -2.869, 7.255], [7.581, -2.869, 7.255], [0.908, -4.304, 7.864], [5.305, -7.173, 7.864], [0.908, -1.436, 7.864], [5.305, -4.304, 7.864], [0.908, -7.173, 7.864], [4.385, -5.738, 8.679], [-0.013, -5.738, 8.679], [4.385, -2.87, 8.679], [-0.013, -2.87, 8.679], [8.782, -2.87, 8.679], [3.543, -4.303, 9.542], [-0.854, -4.303, 9.542], [3.543, -1.434, 9.542], [-0.854, -1.434, 9.542], [3.543, -7.172, 9.542], [1.316, -5.749, 10.065], [-3.1, -5.723, 10.076], [1.281, -2.873, 10.087], [5.766, -5.728, 10.074], [5.729, -2.879, 10.025], [2.149, -4.318, 10.885], [-2.2, -4.275, 10.926], [2.07, -1.428, 10.946], [6.709, -4.273, 10.931], [2.238, -7.221, 10.859], [3.085, -5.716, 11.672], [-1.325, -5.783, 11.665], [3.034, -2.88, 11.712], [-1.264, -2.883, 11.83], [7.543, -2.826, 11.675], [0.947, -4.363, 12.417], [5.382, -7.14, 12.388], [0.894, -1.431, 12.47], [5.338, -4.297, 12.19], [0.977, -7.196, 12.284], [4.374, -5.716, 12.93], [-0.075, -5.827, 12.968], [4.386, -2.897, 12.916], [-0.057, -2.915, 13.37], [8.908, -2.826, 13.554], [3.86, -4.262, 13.986], [-0.95, -4.695, 13.988], [3.741, -1.588, 13.98], [-1.435, -0.872, 13.961], [3.546, -6.89, 13.977], [-1.67, -7.757, 16.013], [-0.807, -5.137, 16.022], [-4.27, -8.365, 15.876], [0.957, -7.199, 16.043], [-2.579, -10.376, 16.056], [2.721, -9.26, 15.947], [3.591, -6.65, 16.021], [0.057, -9.811, 16.028], [5.36, -8.638, 15.915], [1.83, -11.789, 16.047], [-2.829, -8.79, 18.167], [-1.963, -6.228, 18.184], [-5.48, -9.375, 18.219], [-0.208, -8.253, 18.198], [0.664, -5.655, 18.197], [1.558, -10.25, 18.167], [2.428, -7.693, 18.16], [-1.092, -10.846, 18.195], [4.199, -9.681, 18.174], [5.077, -7.104, 18.188], [-4.0, -9.87, 20.384], [-3.121, -7.289, 20.384], [-2.241, -4.707, 20.384], [-1.362, -9.297, 20.384], [-0.482, -6.715, 20.384], [0.398, -11.305, 20.384], [1.277, -8.723, 20.384], [2.157, -6.141, 20.384], [3.036, -10.731, 20.384], [3.916, -8.149, 20.384], [-1.655, -7.767, 22.598], [-0.775, -5.185, 22.598], [-4.293, -8.34, 22.598], [0.984, -7.193, 22.598], [-2.534, -10.349, 22.598], [2.743, -9.201, 22.598], [3.622, -6.619, 22.598], [0.104, -9.775, 22.598], [5.382, -8.627, 22.598], [1.863, -11.783, 22.598]]}, "run_times": ["search of a film's placings with PET-MAD (100 atoms): 67 s on 16 vCPUs (AMD EPYC).", "r²SCAN+rVV10 relaxation of a slab, 5 runs (40 to 100 atoms): 31 to 994 s each on 16 vCPUs (AMD EPYC, Intel Xeon).", "r²SCAN+rVV10 levels of a slab (100 atoms): 60 s on 16 vCPUs (AMD EPYC)."]}